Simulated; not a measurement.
{"formula": "Cr2AsTe6", "space_group": "P-31m", "property": "plasma frequency and Fermi velocity", "method": {"name": "r²SCAN+rVV10", "program": "The DFT code and BoltzTraP2 26.3.1", "known_error": "In our tests on 28 metals, its plasma frequencies missed the measured ones by 13% in the median and were mostly too high, most of all in the magnets Fe and FeSn, at 1.7 and 2.6 times the measured."}, "notes": ["BoltzTraP2 interpolated the bands from 988 irreducible k-points. The sums over the Fermi surface are at 300 K, without spin–orbit coupling. The plasma frequency is Drude's, unscreened. All electrons are taken to have one mean free path λ, which isn't calculated. Correlations that make electrons heavier are left out.", "These are the figures of the magnetic order that is given, and can change much with that order.", "The remaining notes are on the crystal's structure and ground state.", "r²SCAN+rVV10 can give a metal moments that are too large, or that the real one lacks, and can choose the wrong order."], "structure": {"cell": {"a": 7.015, "c": 5.568}, "sites": [["Cr", "2c", "1/3", "2/3", 0], ["As", "1a", 0, 0, 0], ["Te", "6k", 0.3522, 0, 0.2651]], "relaxed_in": "r²SCAN+rVV10", "starting_structure": "a calculated one from the Alexandria database"}, "values": {"plasma_frequency_eV": 2.6, "rms_fermi_velocity_1e5_m_per_s": 4.23, "resistivity_times_mean_free_path_1e-16_ohm_m2": 32.6, "lowest_plasma_frequency_eV": 2.46, "highest_plasma_frequency_eV": 2.85, "resistivity_times_mean_free_path_along_best_axis_1e-16_ohm_m2": 27.6, "resistivity_times_mean_free_path_along_worst_axis_1e-16_ohm_m2": 35.8}, "ground_state": {"method": "r²SCAN+rVV10", "program": "dft", "energy_above_hull_meV_per_atom": 32, "magnetic_order": "antiferromagnetic"}, "notes_on_the_results": {"notes": ["The plasma frequency is 2.46 eV in the ab plane and 2.85 along c, with a root mean square of 2.60. On their own k-mesh, these sums have 0.38 states per eV and atom at the Fermi level.", "The resistivity times λ is 35.8 × 10⁻¹⁶ Ω m² in the ab plane and 27.6 along c, with a harmonic mean of 32.6."]}, "run_times": {"this_property": ["r²SCAN+rVV10 single point with band energies, 10 runs (18 atoms, 245 k-points, spin-polarised): from 33 s (bands at 32 k-points) to 2.1 min (bands at 494 k-points) on 16 vCPUs (AMD EPYC), summing to 16 min.", "BoltzTraP2, band interpolation and Boltzmann transport, 5 runs (18 atoms, 14 bands): from 3 s (32 irreducible k-points) to 8 s (988 irreducible k-points) on 4 vCPUs (Intel Xeon), summing to 21 s.", "Together these used 4.2 vCPU-hours."]}}